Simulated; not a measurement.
{"formula": "AgAu3Zn6", "space_group": "P2_1/m", "property": "plasma frequency and Fermi velocity", "method": {"name": "r²SCAN", "program": "The DFT code and BoltzTraP2 26.3.1", "known_error": "In our tests on 28 metals, its plasma frequencies missed the measured ones by 13% in the median and were mostly too high, most of all in the magnets Fe and FeSn, at 1.7 and 2.6 times the measured."}, "notes": ["BoltzTraP2 interpolated the bands from 10794 irreducible k-points. The sums over the Fermi surface are at 300 K, without spin–orbit coupling. The plasma frequency is Drude's, unscreened. All electrons are taken to have one mean free path λ, which isn't calculated. Correlations that make electrons heavier are left out."], "values": {"plasma_frequency_eV": 7.32, "rms_fermi_velocity_1e5_m_per_s": 11.2, "resistivity_times_mean_free_path_1e-16_ohm_m2": 10.8, "lowest_plasma_frequency_eV": 6.65, "highest_plasma_frequency_eV": 8.15, "resistivity_times_mean_free_path_along_best_axis_1e-16_ohm_m2": 9.04, "resistivity_times_mean_free_path_along_worst_axis_1e-16_ohm_m2": 12.5}, "structure": {"cell": {"a": 7.479, "b": 4.483, "c": 9.713, "beta": 109.62}, "sites": [["Ag", "2e", 0.111, 0.25, 0.0689], ["Au", "2e", 0.3231, 0.25, 0.8716], ["Au", "2e", 0.6941, 0.25, 0.4734], ["Au", "2e", 0.9184, 0.25, 0.2767], ["Zn", "2e", 0.1067, 0.25, 0.5691], ["Zn", "2e", 0.3042, 0.25, 0.3664], ["Zn", "2e", 0.5036, 0.25, 0.6691], ["Zn", "2e", 0.5052, 0.25, 0.175], ["Zn", "2e", 0.7055, 0.25, 0.9709], ["Zn", "2e", 0.903, 0.25, 0.7682]], "relaxed_in": "r²SCAN", "starting_structure": "a calculated one from the Alexandria database"}, "ground_state": {"method": "r²SCAN", "program": "dft", "energy_above_hull_meV_per_atom": 24, "magnetic_order": "none"}, "notes_on_the_results": {"notes": ["The plasma frequency is 8.15 eV along b, 7.08 at 16° from the normal to the bc plane and 6.65 at 16° from c, with a root mean square of 7.32. On their own k-mesh, these sums have 0.25 states per eV and atom at the Fermi level.", "The resistivity times λ is 9.04 × 10⁻¹⁶ Ω m² along b, 11.6 at 21° from the normal to the bc plane and 12.5 at 9° from [10−1], with a harmonic mean of 10.8."]}, "run_times": {"this_property": ["r²SCAN single point with band energies, 30 runs (20 atoms, 144 k-points): from 23 s (bands at 77 k-points) to 3.5 min (bands at 719 k-points) on 16 vCPUs, summing to 43 min.", "BoltzTraP2, band interpolation and Boltzmann transport, 4 runs (20 atoms, 9 bands): from 12 s (198 irreducible k-points) to 29 s (1,376 irreducible k-points) on 4 vCPUs (AMD EPYC), summing to 83 s.", "BoltzTraP2, band interpolation and Boltzmann transport, 2 runs (20 atoms, 9 bands): 50 s (3,720 irreducible k-points) and 5.7 min (10,794 irreducible k-points) on 32 vCPUs.", "Together these used 15 vCPU-hours."]}}